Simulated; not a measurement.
{"formula": "BaLa2MnSe5", "space_group": "I4/mcm", "property": "electronic permittivity and Born charges", "method": {"name": "HSE06 perturbation theory, with the ions held, on the structure from r²SCAN+rVV10, in its magnetic order", "program": "dft", "known_error": "In our tests of HSE06 on 15 magnetic insulators, beside four in which it gave no value or didn't finish, the electronic permittivity was typically 6% from the measured one, and no crystal's mean error was much over 10%, except in two compounds of Eu, whose values were 20 and 51% too high."}, "notes": ["The indices and the reflectance, at normal incidence, hold well below the gap and above the vibrations, and the polarisability is by Clausius and Mossotti's relation. A single permittivity is a mean over directions, and the single index and the reflectance follow from the mean electronic permittivity. The principal indices are listed lowest first, and the birefringence is their spread.", "Tensors have x along a and y in the plane of a and b, and a Born tensor is that of the atom at its site's listed position, with a row for each direction of the field. An element's sites are numbered in the structure's order.", "The structure's stability wasn't tested in HSE06.", "The remaining notes are on the crystal's structure and ground state.", "Without a U, the gap in r²SCAN+rVV10 of a compound with moments on an open d shell can be several times too narrow.", "r²SCAN+rVV10 can choose the wrong magnetic order, or give one to a crystal that really has none."], "caution": "Some of these results are doubtful; see the notes after them.", "values": {"electronic_permittivity": 6.98, "refractive_index": 2.64, "principal_refractive_indices": [2.627, 2.649, 2.649], "birefringence": 0.022, "reflectance_below_the_gap": 0.203, "electronic_polarisability_Å3_per_formula_unit": 39.1, "electronic_permittivity_tensor": [[7.02, 0, 0], [0, 7.02, 0], [0, 0, 6.9]], "born_charges_e": [{"site": "Ba", "mean": 2.94, "tensor": [[2.73, 0, 0], [0, 2.73, 0], [0, 0, 3.36]]}, {"site": "La", "mean": 4.12, "tensor": [[4.49, 0.14, 0], [0.14, 4.49, 0], [0, 0, 3.38]]}, {"site": "Mn", "mean": 1.99, "tensor": [[1.48, 0, 0], [0, 1.48, 0], [0, 0, 3.02]]}, {"site": "Se1", "mean": -2.86, "tensor": [[-3.38, 0.29, 0], [-0.29, -3.38, 0], [0, 0, -1.82]]}, {"site": "Se2", "mean": -2.58, "tensor": [[-2.46, -0.31, -0.28], [-0.31, -2.46, -0.28], [-0.32, -0.32, -2.83]]}]}, "structure": {"cell": {"a": 8.274, "c": 14.383}, "sites": [["Ba", "4a", 0, 0, 0.25], ["La", "8h", 0.1591, 0.6591, 0], ["Mn", "4b", 0, 0.5, 0.25], ["Se", "4c", 0, 0, 0], ["Se", "16l", 0.1545, 0.6545, 0.3642]], "relaxed_in": "r²SCAN+rVV10", "starting_structure": "a guess, made by putting other elements into another crystal's structure, and relaxing or resizing it with learned potentials"}, "ground_state": {"method": "r²SCAN+rVV10", "program": "dft", "energy_above_hull_meV_per_atom": 0, "magnetic_order": "antiferromagnetic"}, "notes_on_the_results": {"notes": ["Those differ slightly, which adds to the error of any difference between the runs, and can by itself fail a check.", "The field's first k-mesh was too coarse, so HSE06's response is from a finer one.", "Where the gap without exact exchange is narrow or closed, as it is here, HSE06's electronic permittivity can be far off."]}, "run_times": {"this_property": ["HSE06 single point (18 atoms, 16 k-points, spin-polarised): 49 s on 16 vCPUs (AMD EPYC).", "HSE06 DFPT permittivity and Born charges with their ground state (18 atoms, 16 k-points, spin-polarised): 48 min on 32 vCPUs (Intel Xeon).", "PBEsol+U single point, 2 runs (18 atoms, spin-polarised): 22 s (3×3×3 k-mesh) and 49 s (75 k-points) on 4 vCPUs.", "PBEsol+U single point with band energies, 2 runs (18 atoms, 75 k-points, spin-polarised): 31 s (bands at 11 k-points) and 53 s (bands at 38 k-points) on 16 vCPUs (Intel Xeon).", "HSE06 DFPT permittivity and Born charges with their ground state (18 atoms, 75 k-points, further k-points of its own for the field's response, spin-polarised): 63 min on 32 vCPUs (Intel Xeon).", "Together these used 59 vCPU-hours."]}}